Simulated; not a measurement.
{"formula": "RbCoF3", "space_group": "Pm-3m", "property": "the optical frequencies, with the atoms that move in each", "method": {"name": "lattice dynamics at Γ, starting from the crystal as relaxed in HSEsol", "program": "our DFT code", "run_in": "HSEsol", "as_run": ["Our DFT code calculated the vibrations at Γ by perturbation theory in HSEsol, for the relaxed crystal, in its magnetic order and averaged over that order's domains. The force constants come from a coarser k-mesh than usual, on which soft polar vibrations come out too soft."], "in_general": "The harmonic frequencies at the zone centre of the primitive cell are calculated in the ground state's own method and magnetic order, for a metal or an insulator. They leave out the longitudinal shift, anharmonicity and the rest of the zone, so they can't show that a crystal is stable. Against 15 or more crystals' measurements, r²SCAN's and HSE06's highest frequency was typically 2 or 3% off, more if soft. Our DFT code gives the force constants, or VASP the forces on displaced atoms, from which our own scripts take them. The scripts impose the crystal's symmetry and the acoustic sum rule, and find the modes."}, "notes": ["Our DFT code calculated the vibrations at Γ by perturbation theory in HSEsol, for the relaxed crystal, in its magnetic order and averaged over that order's domains. The force constants come from a coarser k-mesh than usual, on which soft polar vibrations come out too soft."], "values": {"lowest_optical_vibration_at_Γ_in_cm⁻¹": 124, "highest_vibration_at_Γ_without_the_longitudinal_shift_in_cm⁻¹": 394}, "structure": {"cell": {"a": 4.08}, "sites": [["Rb", "1a", 0, 0, 0], ["Co", "1b", 0.5, 0.5, 0.5], ["F", "3c", 0, 0.5, 0.5]], "relaxed_in": "HSEsol", "starting_structure": "a calculated one from the Materials Cloud three-dimensional crystals database, as copied in the data set Massive Atomic Diversity"}, "notes_on_the_results": {"notes": ["Optical vibrations at Γ in cm⁻¹, each with the element that has the largest share of its kinetic energy: 124 (×3, 57% Rb), 196 (×3, 100% F), 232 (×3, 69% F), 394 (×3, 87% F). In a polar crystal these are the transverse frequencies.", "Each element's frequency in cm⁻¹, if one of its atoms moved in every primitive cell, all in step, with the other atoms held, as a root mean square over sites and directions: Rb 95, Co 203 and F 266. The root mean square of all the frequencies at Γ, with the three acoustic ones as zero, is 229 cm⁻¹."]}, "run_times": {"this_calculation": ["Our DFT code, HSEsol DFPT Γ-point phonons with their ground state, stopped by an error (10 atoms, 3×3×3 k-mesh, spin-polarised): 25 s on 16 vCPUs (AMD EPYC).", "Our DFT code, HSEsol DFPT Γ-point phonons with their ground state (10 atoms, 3×3×3 k-mesh, spin-polarised): 8.3 min on 16 vCPUs (AMD EPYC).", "Together these used 2.3 vCPU-hours."]}}